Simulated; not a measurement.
{"formula": "LaRhGa", "space_group": "P4/nmm", "property": "orbital make-up of the electronic states", "method": {"name": "r²SCAN, with Löwdin's projections of the states", "program": "our DFT code", "known_error": "In our tests on 61 crystals, our DFT code and VASP agreed within 0.05 eV on a centre and 1 point on a share nine times in ten, but another choice of orbitals often changes a share by 10 to 60% of itself, and typically moves a centre by 0.1 eV, or by 0.3 for an early metal's d and 0.7 for a metal's p."}, "notes": ["Our DFT code projects the states on free atoms' orbitals, made orthogonal by Löwdin's method, and our own script averages over energy, so counts and shares are approximate.", "A shell's centre is the mean energy of the middle 80% of its filled states, over all its element's atoms, and its marks are the means around their 10% and 90% points. Its count includes its share of the bonds, so a formally empty shell has one too.", "Energies are from the Fermi level, and states are counted down to −12 eV, or −17 for La 5d, Ga 4s and Ga 4p. A shell may have gaps between its marks, so its centre is a mean and needn't be a level. Weight in a distant band can pull a mark far out, and the centre too.", "Densities of states are of both spins, and are converged to about 5%, except beside narrow peaks and in dips. Those at the Fermi level are averaged over about 0.1 eV, so beside a steep edge they take in its tail.", "The rest of the states lies in shells that aren't named, such as most elements' outer s, or in no orbital, as between the atoms. Most metals' empty p shells aren't projected on, so their neighbours' counts and shares take in part of that weight.", "The d shell of La is wide enough to take in part of the neighbours' states, so its weight in the filled states and at the Fermi level can be too high.", "The f shell of La is empty in the free atom, so its count is mixed in from other states, and its weight in the filled states and at the Fermi level depends much on the projection."], "caution": "The crystal's structure or ground state is in some doubt; see the notes after the results.", "values": {"filled_shells": {"La 5d": {"electrons_per_atom": 2.1, "centre_eV": -1.96, "lower_mark_eV": -5.7, "upper_mark_eV": -0.1}, "La 4f": {"electrons_per_atom": 0.2, "centre_eV": -1.77, "lower_mark_eV": -4.3, "upper_mark_eV": -0.2}, "Rh 4d": {"electrons_per_atom": 8.3, "centre_eV": -2.65, "lower_mark_eV": -4.3, "upper_mark_eV": -1.4}, "Ga 4s": {"electrons_per_atom": 1.2, "centre_eV": -6.56, "lower_mark_eV": -7.5, "upper_mark_eV": -2.3}, "Ga 4p": {"electrons_per_atom": 2.1, "centre_eV": -2.32, "lower_mark_eV": -4.1, "upper_mark_eV": -0.5}}, "states_at_the_fermi_level_per_eV_per_atom": 0.81, "mean_states_per_eV_per_atom_in_ranges_from_the_fermi_level": {"−1.5 to 0 eV": 0.69, "−0.3 to 0 eV": 0.83, "0 to 0.3 eV": 0.64, "0 to 1.5 eV": 0.8}, "shares_at_the_fermi_level_percent": {"La 5d": 54, "Ga 4p": 22, "Rh 4d": 13, "La 4f": 3, "Ga 4s": 1, "the rest": 7}, "states_at_the_fermi_level_per_eV_per_atom_of_its_element": {"La 5d": 1.32, "La 4f": 0.077, "Rh 4d": 0.32, "Ga 4s": 0.013, "Ga 4p": 0.54}}, "structure": {"origin_choice": 2, "cell": {"a": 4.333, "c": 7.193}, "sites": [["La", "2c", 0.25, 0.25, 0.3079], ["Rh", "2a", 0.75, 0.25, 0], ["Ga", "2c", 0.25, 0.25, 0.8143]], "relaxed_in": "r²SCAN", "starting_structure": "a calculated one from the Alexandria database"}, "ground_state": {"method": "r²SCAN", "program": "our DFT code", "energy_above_hull_meV_per_atom": 44, "magnetic_order": "none"}, "notes_on_the_results": {"notes": ["Within 1.5 eV of the Fermi level the density of states, per eV and atom and averaged over about 0.1 eV, is highest (1.19) at +0.90 eV. Within 1.5 eV of the Fermi level it is lowest (0.40) at +0.40 eV.", "The remaining notes are on the crystal's structure and ground state.", "The crystal lies 44 meV per atom above another structure of this formula, one built by analogy with a form of CeRhGa, in space group Pnma."]}, "run_times": {"this_property": ["Our DFT code, r²SCAN single point with density of states (6 atoms, 320 k-points, 2,025-point k-mesh for the density of states): 43 s on 4 vCPUs (Intel Xeon)."]}}